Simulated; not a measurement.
{"formula": "PtIn6Ge2O9", "space_group": "Fm-3m", "property": "lattice thermal conductivity", "of": {"temperature_K": 300}, "method": {"name": "the phonons' Boltzmann equation with three-phonon, four-phonon and isotope scattering, and wave-like tunnelling between branches, on forces from r²SCAN", "program": "The DFT code, phono3py 4.13 and FourPhonon 1.3, with our own scripts for the force constants", "known_error": "In our test of r²SCAN near 300 K on 7 crystals with such strongly damped phonons, it was typically a factor of 1.4 from the measured value, and mostly too low."}, "notes": ["The conductivity is a mean over directions, for the perfect lattice as it is at 0 K, whether or not that survives to this temperature.", "The force constants were fitted to the forces in 38 randomly displaced supercells, with Born charges found by perturbation theory with r²SCAN.", "The strongest bonds set the cubic forces' share, which says little of a loosely held atom.", "The carriers' medians are weighted by the heat that each mode carries, and that of the free path needn't be the product of the other two. These medians follow whichever modes still carry the heat, so more scattering can raise them.", "Branches are counted from the lowest at each wavevector.", "The phonons' mesh has 343 wavevectors, and a listed mode's share of the heat is that of all its equivalent wavevectors together. The modes nearest Γ also stand for the longer waves that the mesh misses, so their shares, and those of the lowest frequencies, depend on the mesh. The four-phonon rates are sampled at random, so the lifetime and share of a mode that is scattered mostly that way can be far off.", "Tunnelling between branches is in the conductivity, and is left out of the shares of the heat and of the medians.", "The grains' walls are taken to scatter every phonon.", "An element's sites are numbered in the order in which the structure lists them.", "Wavevectors q are in the reciprocal axes of the conventional cell.", "The values leave out spin–orbit coupling.", "The remaining notes are on the crystal's structure and ground state.", "The gap of an oxide of Zn, Cd, In or tetravalent Sn in r²SCAN is often half the real one."], "caution": "Some of these results are doubtful; see the notes after them.", "values": {"conductivity_W_per_m_K": 2.0, "isotopically_pure_conductivity_W_per_m_K": 2.0, "conductivity_in_100_nm_grains_W_per_m_K": 1.6, "frequency_below_which_heat_is_carried_in_100_nm_grains_cm-1": {"50%": 54, "90%": 183}, "percent_of_heat_by_the_lowest_three_branches_in_100_nm_grains": 64, "lattice_thermal_diffusivity_mm2_per_s": 0.83, "isochoric_heat_capacity_MJ_per_m3_K": 2.37, "heat_carriers": {"median_free_path_nm": 19, "median_speed_km_per_s": 2.5, "median_lifetime_ps": 5.6, "percent_of_heat_capacity_that_carries_half_the_heat": 0.43}, "frequency_below_which_heat_is_carried_cm-1": {"50%": 45, "90%": 164}, "percent_of_heat_by_frequency_cm-1": {"0 to 25": 9, "25 to 50": 48, "50 to 75": 13, "75 to 100": 10, "100 to 125": 3, "125 to 150": 3, "150 to 175": 4, "175 to 200": 2, "200 to 225": 2, "225 to 250": 1, "over 250": 4}, "percent_of_heat_by_branch": {"1": 21, "2": 25, "3": 26, "4": 3, "5": 1, "6": 3, "7 to 54": 21}, "modes_that_carry_the_most_heat": [{"branch": 3, "at": "q = (1/7, 1/7, 1/7)", "equivalent_wavevectors": 8, "frequency_cm-1": 45, "speed_km_per_s": 5.2, "lifetime_ps": 12, "percent_of_heat": 14.5}, {"branch": 1, "at": "q = (2/7, 0, 0)", "equivalent_wavevectors": 6, "frequency_cm-1": 29, "speed_km_per_s": 2.9, "lifetime_ps": 29, "percent_of_heat": 7.1}, {"branch": 2, "at": "q = (2/7, 0, 0)", "equivalent_wavevectors": 6, "frequency_cm-1": 29, "speed_km_per_s": 2.9, "lifetime_ps": 29, "percent_of_heat": 7.1}, {"branch": 3, "at": "q = (2/7, 2/7, 0)", "equivalent_wavevectors": 12, "frequency_cm-1": 69, "speed_km_per_s": 4.4, "lifetime_ps": 5.1, "percent_of_heat": 4.9}, {"branch": 1, "at": "q = (1/7, 1/7, 1/7)", "equivalent_wavevectors": 8, "frequency_cm-1": 21, "speed_km_per_s": 2.5, "lifetime_ps": 16, "percent_of_heat": 4.7}, {"branch": 2, "at": "q = (1/7, 1/7, 1/7)", "equivalent_wavevectors": 8, "frequency_cm-1": 21, "speed_km_per_s": 2.5, "lifetime_ps": 16, "percent_of_heat": 4.7}, {"branch": 2, "at": "q = (2/7, 2/7, 0)", "equivalent_wavevectors": 12, "frequency_cm-1": 40, "speed_km_per_s": 2.6, "lifetime_ps": 13, "percent_of_heat": 4.3}, {"branch": 3, "at": "q = (2/7, 0, 0)", "equivalent_wavevectors": 6, "frequency_cm-1": 47, "speed_km_per_s": 4.6, "lifetime_ps": 6.2, "percent_of_heat": 4.1}], "heat_capacity_weighted_anharmonic_linewidth_percent_of_frequency": 5.2, "cubic_forces_at_classical_thermal_displacements_percent_of_harmonic": 15, "four_phonon_percent_of_heat_carrying_phonons_scattering": 19, "tunnelling_percent_of_conductivity": 21}, "structure": {"cell": {"a": 10.1}, "sites": [["Pt", "4a", 0, 0, 0], ["In", "24e", 0.2615, 0, 0], ["Ge", "8c", 0.25, 0.25, 0.25], ["O", "4b", 0.5, 0.5, 0.5], ["O", "32f", 0.3504, 0.3504, 0.3504]], "relaxed_in": "r²SCAN", "starting_structure": "a measured one from the Crystallography Open Database"}, "ground_state": {"method": "r²SCAN", "program": "dft", "energy_above_hull_meV_per_atom": 0, "magnetic_order": "none"}, "notes_on_the_results": {"notes": ["The conductivity would be 23% higher without four-phonon scattering, and unchanged in the relaxation-time approximation.", "Our own correction for the longest sound waves, which phono3py's mesh samples poorly, gives 15% of the conductivity.", "Tunnelling isn't calculated again for the mean values without four-phonon scattering, with one isotope of each element and in grains, but is held at 0.42 W/(m K).", "By the fitted force constants, the lowest optical mode at Γ is 75 cm⁻¹, with 95% of its kinetic energy on In; and the lowest mode of the waves that double the cell, at X, is 35 cm⁻¹, moving the atoms mostly across the wavevector, with 43% of its kinetic energy on In, 27% on Pt and 20% on O (14% on O2). Under 40 cm⁻¹ the fit can be off by tens of cm⁻¹, and can hide a weak instability.", "At 300 K its phonons are strongly damped. Heat then also shifts their frequencies, which is left out, and can change the value by a third or more.", "A separate calculation of its harmonic spectrum, by frozen waves, found no imaginary mode at its own wavevectors."]}, "run_times": {"this_property": ["Drawing of randomly displaced supercells: 1 s on 4 vCPUs (AMD EPYC).", "r²SCAN single point, 24 runs: from 19 s (54 atoms, 4 k-points) to 36 s (90 atoms, 2 k-points) on 4 vCPUs (AMD EPYC), summing to 10 min.", "r²SCAN single point, 18 runs: from 9 s (72 atoms, 4 k-points) to 25 s (90 atoms, 2×2×2 k-mesh) on 16 vCPUs (AMD EPYC), summing to 4.6 min.", "r²SCAN DFPT permittivity and Born charges with their ground state (18 atoms, 4×4×4 k-mesh, further k-points of its own for the field's response): 20 s on 16 vCPUs (AMD EPYC).", "phono3py and FourPhonon, phonon Boltzmann transport with three-phonon scattering and randomly sampled four-phonon processes, after a fit of force constants to given forces (18 atoms, 343 three-phonon q-points): 43 s on 16 vCPUs (AMD EPYC).", "Together these used 2.2 vCPU-hours."]}}